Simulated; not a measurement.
{"fragment": "SiH4", "formula": "SiH4", "covered_by": "Si*, 18 in the cell, or 14.5 a nm²", "face": "tetragonal WSi₂(112)", "about": "Part of a network of reactions for the thermal atomic layer deposition of WSi2 on itself. The slab was cut from the crystal at rev-vdW-DF2's lattice (a = 3.226, c = 7.858 Å), and is 8.4 Å thick, with its lowest 57% of atoms held and Si outermost. In rev-vdW-DF2 it had the lowest surface energy of 19 endings of 9 low-index faces that aren't polar, each in its smallest cell, at chemical potentials midway between those of the film's equilibria with its two neighbouring solids. In rev-vdW-DF2's tests of this slab with Cl, CO and an adatom, a finer k-mesh than the energies' moved an energy of adsorption by up to 0.005 eV (0.3%), a wider cell (where the site was the same) by 0.04 eV (2.4%), and more held layers by 0.09 eV (5.5%), where the percentages are of those energies' mean size. Its outer atoms shift off their symmetric places, in patterns that lie within 0.02 eV a cell of one another. The film is taken to be this form of the crystal, though it may grow in another, or be amorphous.", "method": "Plane-wave PAW DFT in our DFT code. rev-vdW-DF2 made the structures and vibrations, from starts that learned potentials proposed, and r²SCAN+rVV10, optB88-vdW and RPBE are single points on those structures. optB88-vdW is close kin to rev-vdW-DF2, so their agreement shows little. RPBE has no dispersion, so it binds large fragments too weakly, to the slab and to each other. A star marks what is adsorbed. Energies are electronic, with no zero-point energy unless they say so. PET-MAD ran with D3 dispersion. The slab is W24Si60, with its lowest 48 atoms held, in a cell of 1.24 nm² by 27.5 Å, with a dipole correction. Its k-mesh is 2×2 shifted for structures and 3×3 for energies, which are extrapolated from a Gaussian smearing of 0.2 eV. Each energy had a search for lower electronic states. rev-vdW-DF2's also tested for a magnet, and the other methods have spin only where it found one. In a bond or a structure the slab's atoms are marked (s) and the layer's (l), and z is from the slab's highest atom under the layer alone. Atoms count as bonded within 1.22 times the sum of their covalent radii plus 0.1 Å, and hollows of different stacking aren't told apart. Wavenumbers are with the slab held still, so by the reduced mass the stretch of a bond to one of its atoms is too low, by up to about half where that atom is much the lighter. The layer is held still too, so the stretch of a heavy atom's bond to one of its light atoms can be several times too low. The layer serves as the surface. Its atoms stay near their places in the lowest arrangement found in which all touch the slab, and none of the slab's moves by over about 1.8 Å. Each energy is taken against that layer alone. Whatever the equation names is added to the whole layer. Whether such a layer would form, or last at a process's temperature, isn't tested here.", "the_layer_alone_in_rev-vdW-DF2": {"copies_by_their_bonds": {"Si to 1 Si": 7, "Si to 2 Si and 1 W": 6, "Si to 2 Si": 2, "Si to 1 Si and 1 W": 1, "Si to 3 Si and 1 W": 1, "Si to 3 Si": 1}, "contacts_of_bonding_length_between_copies": {"Si–Si": 27}, "it_rebuilds_the_face": "It moves atoms of the slab by up to about 1.4 Å."}, "known_errors": ["Against 9 binding energies of H, O and small molecules on Ru, Rh and Ir, derived from measurements, the mean absolute error was 0.33 eV (29% of the mean size) in rev-vdW-DF2, 0.49 (43%) in r²SCAN+rVV10, 0.33 (29%) in optB88-vdW and 0.29 (25%) in RPBE. In rev-vdW-DF2, all of them were too strong. RPBE's error is mostly that of NH₃ and two alkanes, which it binds too weakly or not at all. In rev-vdW-DF2, 7 differences between them of over 0.2 eV (0.61 on average) were 25% off, and 100% had the right sign. So rev-vdW-DF2 missed our pass mark (0.2 eV and 25%, with differences under 50% off and 85% right in sign). Trends between faces are barely tested. No measured case had a halogen, a precursor or a large ligand, or was on Mo or a compound.", "That check is of clean faces. Among spectators only two values were checked, water's binding among O on Ru and CO's barrier to burning among O on Rh (with 0.44 of a layer, against the measured 0.5), and the mean absolute error was 0.18 eV (20% of the mean size) in rev-vdW-DF2, 0.33 (37%) in r²SCAN+rVV10, 0.18 (21%) in optB88-vdW and 0.27 (30%) in RPBE. These are too few for a pass.", "A lower arrangement may exist. A fragment that is no step's reactant has seldom had such a start.", "Of 161 random states and tops on covered faces, a search twice as long from another seed found one lower by over 0.1 eV for 29 (18%), by 1.12 eV at most, and only a higher one for 25. It found one for 1 of the 2 that had none.", "In 14 random cases with no spin in the narrower cells, VASP's r²SCAN+rVV10 gave the saddles' heights over their two ends within 0.008 eV of this program's on average (1.0% of their mean size), and 0.04 eV at worst."], "search": "The learned potential PET-MAD relaxed 32 starts, and then 16 changes to the lowest. The starts brought the free molecule down onto the layer, so a lower form may lie behind a barrier. Another learned potential relaxed the lowest again, with more starts. DFT relaxed 6 of the proposed structures. The given state is from one that was taken from the path of a step.", "reaction": "SiH4(g) → SiH4*", "its_energy_eV": {"clean": {"rev-vdW-DF2": -0.23, "r²SCAN+rVV10": -0.23, "optB88-vdW": -0.28, "RPBE": 0.1}}, "in_rev-vdW-DF2": {"bonded": "no bond to the slab", "bonded_on_the_clean_face": "no bond to the slab", "bonds_to_the_slab_Å": "none, and the nearest contact is 3.03 Å", "own_bonds_Å": {"Si1–H2": 1.49, "Si1–H3": 1.49, "Si1–H4": 1.5, "Si1–H5": 1.49}, "bader_charge_e": -0.03, "bader_charges_e": {"Si1": 2.61, "H2": -0.66, "H3": -0.66, "H4": -0.67, "H5": -0.65}, "work_function_eV": {"the_layer_alone": 4.77, "with_it": 4.78}, "wavenumbers_cm-1": "37 48 64 94 114 152 861 872 873 932 936 2137 2156 2170 2176", "structure_Å": "Si1 0.00 0.00 4.66; H2 -1.31 0.04 3.95; H3 0.35 1.37 5.14; H4 1.06 -0.48 3.73; H5 -0.09 -0.93 5.82"}, "doubts": ["Some of these results are doubtful; see the notes after them."], "notes_on_the_results": {"doubts": ["SiH4* moves distant atoms of the slab or the layer by up to 0.45 Å, so its energy may include a change of the face itself.", "In rev-vdW-DF2 1 of 6 starts of SiH4* didn't stay as they were. The lowest of those moved an atom of the surface by 1.7 Å, 0.31 eV above the given state."]}, "run_times": ["a search for a fragment's layers with the learned potential PET-MAD (113 atoms): 3,032 s on 16 vCPUs (AMD EPYC).", "anneals by molecular dynamics, and relaxations with a learned potential, and not DFT (102 atoms): 103 s on one shared H100.", "relaxations with a learned potential, and not DFT, 2 runs (102 to 107 atoms): 2 to 10 s each on one shared H100.", "rev-vdW-DF2 relaxation of a slab in our DFT code, 11 runs (102 to 107 atoms): 54 to 364 s each on 16 vCPUs (AMD EPYC, Intel Xeon).", "rev-vdW-DF2 single point on a slab in our DFT code, with a search for lower electronic states, 4 runs (102 to 107 atoms): 28 to 286 s each on 16 vCPUs (AMD EPYC).", "a search for a fragment's poses with the learned potential PET-MAD (107 atoms): 391 s on 16 vCPUs (AMD EPYC).", "r²SCAN+rVV10 single point on a slab in our DFT code, with a search for lower electronic states, 2 runs (102 to 107 atoms): 106 to 154 s each on 16 vCPUs (AMD EPYC).", "optB88-vdW single point on a slab in our DFT code, with a search for lower electronic states, 2 runs (102 to 107 atoms): 38 to 45 s each on 16 vCPUs (AMD EPYC).", "RPBE single point on a slab in our DFT code, with a search for lower electronic states, 2 runs (102 to 107 atoms): 51 to 70 s each on 16 vCPUs (AMD EPYC, Intel Xeon).", "rev-vdW-DF2 force constants of an adsorbate by finite differences in our DFT code (107 atoms): 339 s on 16 vCPUs (AMD EPYC)."]}